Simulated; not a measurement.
{"formula": "Rb2CoTe2", "space_group": "Ibam", "property": "Bader charges", "method": {"name": "r²SCAN+rVV10, with Bader's analysis of the density", "program": "our DFT code", "known_error": "In our tests on over 100 crystals, our DFT code's and VASP's mean charges of an element differed by 0.01 e in the median, and by about 0.3 e at most, in perchlorates, where our DFT code's match a calculation with all the electrons."}, "notes": ["A Bader charge is not an oxidation state: in a salt it's usually smaller, and in an alloy it also counts how the atoms share the space.", "Our own script averages the atoms' charges, and gives any maximum of the density on a bond between two like atoms of a non-metal or metalloid to those atoms.", "The values leave out spin–orbit coupling.", "The remaining notes are on the crystal's structure and ground state.", "Without a U, the gap in r²SCAN+rVV10 of a compound with moments on an open d shell can be several times too narrow.", "r²SCAN+rVV10 can choose the wrong magnetic order, or give one to a crystal that really has none.", "r²SCAN puts the magnetic metals Cr, Fe and Co too low in energy beside many of their compounds, so this crystal's energy above the hull may be too high."], "values": {"mean_charges_e": {"Rb": 0.78, "Co": 0.52, "Te": -1.04}, "mean_basin_volumes_Å3": {"Rb": 31.2, "Co": 15.5, "Te": 53.7}}, "structure": {"cell": {"a": 7.477, "b": 14.438, "c": 6.886}, "sites": [["Rb", "8j", 0.1733, 0.3562, 0], ["Co", "4a", 0, 0, 0.25], ["Te", "8j", 0.1806, 0.1012, 0]], "relaxed_in": "r²SCAN+rVV10", "starting_structure": "a calculated one from the Alexandria database"}, "ground_state": {"method": "r²SCAN+rVV10", "program": "our DFT code", "energy_above_hull_meV_per_atom": 32, "magnetic_order": "antiferromagnetic"}, "run_times": {"this_property": ["Our DFT code, r²SCAN+rVV10 single point with Bader charges (10 atoms, 120 k-points, spin-polarised): 89 s on 16 vCPUs (Intel Xeon)."]}}